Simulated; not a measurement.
{"material": "amorphous B₃₂Ge₂₃Zr₂₃Si₂₂ oxide", "family": "silicate glasses and oxynitrides", "design": {"base": "B", "second": "Si", "second_percent": 22, "third": "Ge", "third_percent": 23, "fourth": "Zr", "fourth_percent": 23, "nitrogen": 0}, "nominal_atomic_percent": {"B": 11.27, "Ge": 8.1, "O": 64.79, "Si": 7.75, "Zr": 8.1}, "method": "One cell of this glass, which learned potentials quenched from the melt and DFT then relaxed. One cell's values scatter about the glass's. Springs kept the hot anions from pairing. So fast a quench leaves more disorder than a real glass has, and the composition may really crystallise or unmix. VASP then calculated the cells in r²SCAN+rVV10 at one k-point, without spin. A cell counts as relaxed if no force is over 0.15 eV/Å. A learned potential proposes how the ions follow a strain or a field, and directions in which it slides are pinned. That can leave one cell's modulus a fifth too high. The moduli are Voigt's averages, an upper bound. Neighbours are counted within 1.32 times the cation's usual distance to its three nearest anions, and their means are over the cations. The mean bond length averages each kind of bond's median. The formation energy is from the elements' crystals and molecules, whose runs had their own cutoff and k-meshes, with no correction. The electrons' responses are plain r²SCAN's. The spectrum is of independent electrons on a finer mesh, with the empty bands raised by HSE06's shift. Tauc's line is fitted where α is 30,000 to 200,000 per cm, and no gap is given where it ends well below the cells' lowest transitions. The index is at 633 nm, from ε∞ in a finite field, with that spectrum's dispersion.", "check_against_measurements": {"summary": "Against measurements on dense films and bulk glasses of oxides and oxynitrides, this method's mean error, and its root-mean-square error in a change, were: density 1% low and 5% (45 cases); Young's modulus 18% low and 21% (29 cases); index 1% high and 3% (34 cases); dielectric constant κ 3% low and 37% (76 cases); Tauc gap 13% low and 23% (31 cases, and 1 with no value). Over amorphous materials of all sorts, they were 1% high and 2% for 50 bond lengths, and 1% high and 13% for 53 coordination numbers. No formation energy or thermal conductivity was compared.", "properties": {"density": {"bar": "met", "least_change_taken_as_resolved": "12%"}, "Young's modulus": {"bar": "missed, with an error in a change of 21% (23% among films), against a bar of 11% and 64% for predicting no change", "least_change_taken_as_resolved": "26%"}, "refractive index": {"bar": "missed, with an error in a change of 4.1% among films, against a bar of 3.5% and 19% for predicting no change", "least_change_taken_as_resolved": "7%"}, "dielectric constant κ": {"bar": "missed, with an error in a change of 37% (45% among films), against a bar of 15% and 90% for predicting no change", "least_change_taken_as_resolved": "57%"}, "Tauc gap": {"bar": "missed, with an error in a change of 23%, against a bar of 9% and 39% for predicting no change", "least_change_taken_as_resolved": "26%"}, "mean bond length": {"bar": "missed, with an error in a change of 2.7% among films, against a bar of 2% and 22% for predicting no change", "least_change_taken_as_resolved": "4%"}, "mean coordination number": {"bar": "missed, with an error in a change of 13% (15% among films), against a bar of 10% and 69% for predicting no change", "least_change_taken_as_resolved": "17%"}}}, "atoms_in_the_cell": {"B": 12, "Ge": 8, "O": 66, "Si": 8, "Zr": 8}, "density_g_per_cm3": 3.406, "youngs_modulus_gpa": 60.346, "mean_coordination": 4.111, "mean_bond_length_angstrom": 1.729, "formation_energy_ev_per_atom": -2.669, "static_dielectric_constant": 7.256, "refractive_index": 1.71, "tauc_gap_ev": 6.063, "bulk_modulus_gpa": 43.795, "shear_modulus_gpa": 23.752, "electronic_dielectric_constant": 2.864, "hse06_gap_between_levels_at_gamma_ev": 5.624, "failures": [], "structure_from_the_learned_potential": {"cubic_cell_side_angstrom": 10.985, "positions_angstrom": {"B": [[10.496, 7.688, 8.375], [5.099, 7.4, 0.887], [6.166, 8.483, 7.164], [4.711, 6.754, 3.539], [9.547, 5.596, 7.395], [1.074, 6.201, 2.94], [10.426, 10.785, 2.121], [9.031, 0.154, 4.287], [3.794, 3.643, 10.538], [3.661, 1.64, 6.708], [0.597, 6.975, 0.638], [4.85, 0.028, 8.149]], "Ge": [[6.336, 3.388, 9.933], [7.279, 4.003, 7.099], [10.285, 3.232, 0.557], [2.909, 10.442, 10.061], [10.105, 6.803, 4.784], [3.905, 9.095, 5.522], [2.402, 4.373, 4.531], [8.449, 0.707, 0.182]], "O": [[9.665, 1.859, 10.62], [1.739, 0.514, 9.313], [9.56, 1.094, 5.384], [10.852, 2.695, 2.076], [7.347, 5.268, 2.012], [3.362, 3.368, 3.519], [7.876, 0.758, 3.703], [8.104, 6.983, 0.156], [5.061, 6.541, 10.86], [10.002, 8.672, 9.148], [0.66, 10.557, 1.621], [3.969, 6.351, 8.411], [10.742, 6.079, 3.341], [3.521, 2.961, 9.385], [3.25, 4.922, 5.941], [3.018, 0.189, 0.657], [4.444, 10.431, 4.558], [6.998, 8.559, 6.106], [4.77, 7.203, 2.216], [7.39, 2.287, 6.878], [8.752, 0.317, 7.826], [4.318, 7.85, 4.321], [0.846, 6.31, 10.413], [7.11, 1.841, 9.487], [3.786, 0.466, 7.415], [6.725, 8.912, 3.43], [0.587, 7.882, 7.56], [5.177, 5.596, 3.9], [2.112, 5.921, 3.767], [2.44, 0.864, 3.131], [10.217, 0.346, 3.36], [9.345, 10.469, 1.296], [2.652, 2.495, 7.058], [10.85, 1.863, 7.514], [4.502, 1.994, 5.73], [7.554, 4.452, 10.448], [2.278, 9.237, 6.024], [5.485, 0.441, 2.437], [6.455, 8.141, 8.428], [10.693, 7.958, 0.758], [2.913, 9.337, 2.474], [5.286, 8.744, 0.608], [6.1, 2.657, 3.32], [10.006, 5.67, 6.11], [8.775, 3.71, 4.034], [1.74, 4.604, 8.539], [4.771, 8.743, 7.014], [6.754, 4.903, 5.782], [2.922, 4.602, 0.008], [0.006, 10.314, 6.724], [8.833, 9.843, 4.765], [2.805, 8.732, 9.891], [7.506, 1.728, 1.251], [5.043, 3.457, 0.119], [8.776, 4.526, 7.8], [0.875, 3.546, 4.815], [7.885, 10.343, 10.299], [4.601, 10.476, 9.378], [8.457, 7.232, 4.407], [1.375, 6.523, 1.666], [0.099, 8.221, 5.033], [5.872, 4.034, 8.303], [0.646, 3.526, 10.401], [9.823, 6.489, 8.372], [6.13, 0.141, 7.703], [9.654, 4.839, 0.744]], "Si": [[1.559, 4.912, 10.129], [7.365, 1.12, 7.999], [10.047, 0.616, 6.885], [7.72, 8.679, 4.655], [6.83, 1.34, 2.672], [8.122, 5.44, 0.623], [2.226, 10.706, 2.022], [0.74, 8.929, 6.342]], "Zr": [[4.655, 7.926, 9.417], [10.348, 2.624, 4.002], [6.898, 4.503, 3.772], [1.403, 2.298, 8.648], [4.161, 1.595, 3.808], [9.05, 8.677, 10.841], [3.701, 4.58, 7.759], [4.935, 9.376, 2.648]]}}, "structure_relaxed_by_dft": {"cubic_cell_side_angstrom": 10.988, "positions_angstrom": {"B": [[10.516, 7.678, 8.375], [5.1, 7.381, 0.9], [6.176, 8.502, 7.181], [4.693, 6.764, 3.549], [9.56, 5.572, 7.401], [1.071, 6.219, 2.934], [10.433, 10.802, 2.098], [9.04, 0.141, 4.276], [3.794, 3.635, 10.545], [3.644, 1.646, 6.72], [0.596, 7.012, 0.629], [4.846, 0.028, 8.152]], "Ge": [[6.34, 3.371, 9.952], [7.288, 3.985, 7.113], [10.279, 3.239, 0.559], [2.914, 10.456, 10.072], [10.102, 6.776, 4.786], [3.914, 9.12, 5.53], [2.408, 4.383, 4.525], [8.439, 0.728, 0.147]], "O": [[9.67, 1.875, 10.597], [1.735, 0.52, 9.326], [9.561, 1.079, 5.386], [10.83, 2.676, 2.078], [7.34, 5.281, 2.014], [3.392, 3.391, 3.513], [7.894, 0.763, 3.686], [8.106, 6.98, 0.141], [5.08, 6.517, 10.875], [10.004, 8.676, 9.128], [0.672, 10.592, 1.599], [3.996, 6.345, 8.424], [10.741, 6.073, 3.333], [3.522, 2.956, 9.386], [3.246, 4.928, 5.943], [3.046, 0.203, 0.666], [4.461, 10.453, 4.562], [6.997, 8.558, 6.11], [4.729, 7.204, 2.223], [7.395, 2.27, 6.88], [8.754, 0.292, 7.825], [4.309, 7.866, 4.334], [0.85, 6.335, 10.41], [7.126, 1.823, 9.496], [3.778, 0.465, 7.419], [6.714, 8.892, 3.431], [0.617, 7.87, 7.568], [5.175, 5.61, 3.914], [2.112, 5.936, 3.765], [2.454, 0.886, 3.139], [10.229, 0.325, 3.357], [9.353, 10.506, 1.264], [2.626, 2.492, 7.073], [10.842, 1.852, 7.521], [4.489, 2.014, 5.742], [7.564, 4.436, 10.457], [2.279, 9.243, 6.014], [5.502, 0.443, 2.433], [6.463, 8.17, 8.452], [10.687, 7.994, 0.742], [2.91, 9.36, 2.485], [5.3, 8.73, 0.613], [6.12, 2.666, 3.332], [10.007, 5.639, 6.106], [8.774, 3.717, 4.043], [1.743, 4.614, 8.542], [4.778, 8.78, 7.026], [6.748, 4.898, 5.806], [2.925, 4.607, 0.002], [0.005, 10.3, 6.719], [8.828, 9.829, 4.748], [2.813, 8.736, 9.906], [7.508, 1.753, 1.236], [5.041, 3.433, 0.131], [8.793, 4.495, 7.811], [0.884, 3.542, 4.801], [7.86, 10.345, 10.291], [4.601, 10.495, 9.391], [8.45, 7.211, 4.415], [1.371, 6.559, 1.664], [0.092, 8.195, 5.046], [5.877, 4.016, 8.319], [0.649, 3.545, 10.417], [9.838, 6.477, 8.369], [6.126, 0.136, 7.7], [9.656, 4.85, 0.756]], "Si": [[1.559, 4.932, 10.132], [7.37, 1.099, 7.999], [10.049, 0.599, 6.887], [7.715, 8.664, 4.659], [6.845, 1.352, 2.664], [8.119, 5.442, 0.624], [2.231, 10.736, 2.023], [0.747, 8.916, 6.344]], "Zr": [[4.66, 7.921, 9.439], [10.346, 2.614, 4.013], [6.902, 4.526, 3.788], [1.377, 2.31, 8.666], [4.182, 1.618, 3.813], [9.036, 8.683, 10.815], [3.699, 4.573, 7.76], [4.929, 9.382, 2.646]]}}, "run_times": ["melt and quench on the learned potential PET-MAD-S 1.6 (with VASP's single points, to correct its pressure), 6 runs (97 to 102 atoms): 7,287 to 10,013 s each on 4 vCPUs (AMD EPYC).", "r²SCAN+rVV10 relaxation in VASP, 6 runs (97 to 102 atoms): 412 to 812 s each on 16 vCPUs (AMD EPYC, Intel Xeon).", "r²SCAN response to a field in VASP, 4 runs (97 to 102 atoms): 900 to 2,830 s each on 16 vCPUs (AMD EPYC, Intel Xeon).", "r²SCAN+rVV10 force constants in VASP, 4 runs (97 to 102 atoms): 979 to 1,333 s each on 16 vCPUs (AMD EPYC, Intel Xeon).", "r²SCAN+rVV10 elastic constants in VASP, 6 runs (97 to 102 atoms): 1,388 to 2,001 s each on 16 vCPUs (AMD EPYC, Intel Xeon).", "HSE06 levels in VASP, 4 runs (97 to 102 atoms): 154 to 244 s each on 16 vCPUs (AMD EPYC, Intel Xeon).", "r²SCAN optical spectrum in VASP, 4 runs (97 to 102 atoms): 602 to 935 s each on 16 vCPUs (AMD EPYC)."]}